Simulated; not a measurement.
{"film": "amorphous In–Ga–Zn oxide (In:Ga:Zn = 4:2:3)", "defect": "an oxygen vacancy", "series": "Oxygen vacancies in amorphous In–Ga–Zn oxide (In:Ga:Zn = 4:2:3), from site to site", "method": "Plane-wave PAW DFT in our DFT code, at the one k-point (¼, ¼, ¼) and at the film's own fixed lattice. r²SCAN found the structures, with the middle of a smooth cutoff at 330 eV in the searches and then at 540 eV. HSE06, DD-PBE0 and HISS are single points at those structures, at 510 eV. DD-PBE0 has 1/ε∞ = 0.267 of exact exchange, by the film's calculated ε∞, and HISS is a double range-separated hybrid. An even number of electrons was relaxed without spin, and then tested for a lower magnetic state in r²SCAN, but in the hybrids only at saddles with a narrow gap. \"HSE06, relaxed\" is no single point, but has each structure converged again in HSE06. At each charge DFT relaxed starting structures about the site, and for a full shell that stayed there a learned potential proposed more. The lowest form at the site was taken, which needn't be the lowest in the cell. Where hops were searched, it then settled, step by step, into any lower minimum that it reaches with its electrons kept, either over less than 0.2 eV or, if that minimum is no hop away, by a way no higher than its lowest hop. Values are for the settled form unless they say otherwise. A vacancy lies at that O site of the perfect film which is left over when all O are matched to those by the least movement, so it can move while trapped electrons stay on some of the same metals. An ionised one often settles at another site, and its main level then includes that move. Annealing, which wasn't done, would let an ionised one find lower sites and the glass close up further about it, and so raise its levels. A formation energy has the Fermi level at the conduction edge, counts O from ½O₂ and H from ½H₂ at rest, and has Kumagai and Oba's correction for a charge's images. A level (q/q′) is the Fermi level at which those charges tie. Levels are counted from the same method's conduction edge in the perfect cell, with its atoms at rest, so a negative one is in the gap and a positive one in the band. That edge is at Γ, from a 2×2×2 mesh. Electrons that spread over more than a quarter of the atoms are the band's, and give no value. Atoms' shares and charges, lengths and harmonic wavenumbers are r²SCAN's. A free energy adds the ideal gas and three modes for each atom that comes or goes, and no other change in the film's vibrations or edges. To see whether the glass itself had relaxed, each full shell's form was undone, with any missing O put back in the best of up to 25 holes. A form one hop away wasn't, and may include such a gain. It's the end of one of the lowest few hops, and others may end lower. In, Ga and Zn count as bonded to O within 2.65, 2.35 and 2.5 Å, and to H within 2.45, 2.2 and 2.25. A bond to O is broken or made if it passes that by 0.15 Å on both sides. Coordinates are in Å from the O, the vacant site, the H or the middle of two H.", "film's_making": "The film is modelled by 6 cubic, periodic and stoichiometric cells of 168 atoms, with no surface and no hydrogen of their own. A learned potential cooled each from a melt, at 10 K/ps from 1,900 to 700 K, at no pressure. 2 more of this film's cells were dropped for beginning to crystallise. r²SCAN relaxed the cells to zero pressure, though a cube keeps a shear stress of about 1 GPa, and aged them: it put a vacancy (neutral, and +2) or a proton at each O, or a hydride beside each metal atom, relaxed, undid that and relaxed again, and kept any form that was over 0.04 eV lower with no O–O or metal–metal bond. A wider search can still find lower ones. A sputtered or ALD film isn't made so, and its structure may differ.", "known_errors": "At 34 sites r²SCAN's search was repeated with twice the effort and another seed. Of their 60 forms, 49 kept their energy within 0.05 eV. Seven came out lower, by up to 0.4 eV (about 30% of r²SCAN's gap), and four higher, by up to 0.75. Forms in five compositions were relaxed again in cells eight times as large, in r²SCAN at the lower cutoff and with no new search. Some bare vacancies then gave their electrons to the band, and fell by 0.4 to 1.5 eV (30% of r²SCAN's gap or more), so the small cell can hold forms that a film wouldn't. They were all three neutral ones whose filled level lay within 0.3 eV of the conduction edge, three of 13 from there to 0.7, and seven of nine at +1 within 0.6, but none of 13 deeper forms. With electrons kept at the defect, 39 levels moved by 0.05 eV (root mean square; 4% of that gap), and 81 formation energies by 0.06, but 20 others, in which more than five atoms move over 0.5 Å, by 0.18 (15%). At the same structures, 16 r²SCAN levels differed in VASP by 0.04 eV, and 40 formation energies by 0.07 (root mean squares; 3 and 5% of the gap). From each method's conduction edge, 29 levels lay on average 0.57 eV higher in r²SCAN than in the RPA with G₀W₀'s edge, and 0.40 higher in HSE06 (19 and 14% of G₀W₀'s gap). DD-PBE0's and HISS's differed from the RPA's by 2 and 5% of it (root mean squares), though their gaps are 17% wider. Where the ionised vacancy barely stays at its site, how far it settles depends on the search. ", "lab_check": "We found no measured thermodynamic level or formation energy of this defect in an amorphous film, so those and their trends with composition are unchecked. In crystalline ZnO, each method makes the vacancy deep, with no stable +1 charge, as is observed. Its filled level's depth there was 32% (1.0 eV) less than its absorption peak's energy in HSE06, which misses our bar of 0.8 eV, and 9 to 11% less in DD-PBE0 and HISS. With no bar set, 53 neutral vacancies' filled levels in amorphous InGaZnO₄ were compared with the mean optical depths of states in two sorts of transistor, which were put down to vacancies only by comparison with DFT. On average HSE06's were 17 and 31% too shallow, DD-PBE0's 36 and 13% too deep, and HISS's within 15%. HSE06's gap of amorphous InGaZnO₄ is 21% under measured ones, and DD-PBE0's and HISS's are 8 to 9% over.", "cell": {"atoms": "In32 Ga16 Zn24 O96", "side_Å": 13.0, "film's_density_g/cm³": 6.04}, "site": "cell 3, site 76 (In4), an O that was chosen at random, apart from its cell's others, but its defect then led to a lower form of the cell, in which it needn't be a typical one", "that_O_in_the_perfect_film": {"its_metals_(and_how_many_O_each_has)": "In at 2.09 Å (6 O), In at 2.19 Å (6 O), In at 2.24 Å (5 O), In at 2.28 Å (6 O)", "Bader_charge_e": -1.29, "electron's_potential_energy_over_the_mean_at_O_eV": 0.42, "atoms_within_3.5_Å_xyz": "O 0.00 0.00 0.00; In 0.69 1.37 1.42; In -1.73 1.02 -0.88; In 1.32 0.08 -1.81; In -1.16 -1.43 1.34; O -0.09 1.50 -2.32; O -2.61 0.04 0.96; O 0.86 -2.00 -1.80; O -1.01 2.67 0.44; O 0.04 -0.31 2.97; O 2.41 0.11 1.82; O 0.54 -2.59 1.52; O 2.90 1.14 -0.83; O -1.70 -2.77 -0.32; O -2.33 -0.45 -2.27; In -1.16 -2.10 -2.29"}, "cell's_gap_eV": {"r²SCAN": 1.27, "HSE06": 2.35, "DD-PBE0": 3.21, "HISS": 3.25, "HSE06, relaxed": 2.39}, "calculated_static_permittivity_in_the_correction": 13.1, "charges": [{"charge": "+2", "starting_structures": "25, of which 1 went to another place or bonding", "film's_change": {"furthest_move": "O by 0.55 Å", "move_over_0.5_Å": "1 O", "bonds_broken": "1 In–O", "bonds_made": "1 Zn–O"}, "atoms_within_3.5_Å_xyz": "In 0.72 1.47 1.56; O 0.67 -1.68 -1.39; In -1.81 1.02 -0.99; O -0.75 2.33 0.31; O -2.35 -0.01 0.88; In 1.50 0.09 -2.09; In -1.30 -1.66 1.51; O -0.08 1.34 -2.31; O 0.00 -0.26 2.82; O 2.31 0.10 1.64; O 0.56 -2.56 1.62; O 2.91 1.15 -0.93; In -1.20 -2.12 -2.19; O -2.40 -0.50 -2.25; O -1.69 -2.88 -0.23; Ga 1.66 -1.19 2.84", "formation_energy_eV": {"r²SCAN": 2.53, "HSE06": 2.61, "DD-PBE0": 3.37, "HISS": 3.58, "HSE06, relaxed": 2.72}, "of_which_the_images'_correction_in_r²SCAN_eV": 0.42, "a_lower_form_one_hop_away": {"hop": "the vacancy moves", "barrier_in_r²SCAN_eV": 0.24, "formation_energy_eV": {"r²SCAN": 2.17, "HSE06": 2.13, "DD-PBE0": 2.86, "HISS": 2.83, "HSE06, relaxed": 2.2}}, "to_add_for_a_free_energy_eV": {"for its O, against 0.2 bar of O₂": {"100 °C": -0.39, "250 °C": -0.54}}}, {"charge": "+1", "starting_structures": "1, of which 1 gave electrons to the conduction band"}, {"charge": "0", "starting_structures": "59, of which 51 gave electrons to the conduction band and 8 went to another place or bonding"}], "level_(+2/0)_from_the_conduction_edge_eV": "None was found: in r²SCAN no starting structure in the lower cell held further electrons at the defect while that stayed at its site, so there it's a shallow donor.", "notes": ["Adding this defect and undoing it lowered the cell by 0.84 eV in r²SCAN, so the search began again from the lower cell, in which the chosen O may have moved, and all values are counted from that."], "note_on_the_runs": "A run of rough relaxations has up to four, with the time of all and the steps of the longest.", "run_times": ["rough r²SCAN relaxations of a search, in our DFT code, 102 runs (167 to 168 atoms): 46 to 787 s each on 8 vCPUs (AMD EPYC).", "relaxations with a learned potential, and not DFT, 6 runs (167 atoms): 6 to 9 s each on one shared H100.", "r²SCAN relaxation and single point, in our DFT code, 6 runs (167 to 168 atoms): 205 to 375 s each on 8 vCPUs (AMD EPYC, Intel Xeon).", "rough r²SCAN relaxations of a search, in our DFT code, 20 runs (167 atoms): 308 to 1,981 s each on 4 vCPUs (AMD EPYC, Intel Xeon).", "single points in HSE06, DD-PBE0, HISS, with the search for lower states, in our DFT code, 2 runs (167 to 168 atoms): 38 to 50 s each on one H200.", "HSE06 relaxation and single point, in our DFT code, 2 runs (167 to 168 atoms): 28 to 33 s each on one H200.", "the molecule O₂ in each method, in our DFT code (2 atoms): 291 s on 8 vCPUs (AMD EPYC).", "r²SCAN force constants by finite differences, in our DFT code (168 atoms): 235 s on 8 vCPUs (AMD EPYC).", "single points in r²SCAN, HSE06, DD-PBE0, HISS, with the search for lower states, in our DFT code (168 atoms): 133 s on one H200.", "single points in HSE06, with the search for lower states, in our DFT code (168 atoms): 45 s on one H200."]}